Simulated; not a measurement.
{"formula": "CaIrO3", "space_group": "Cmcm", "property": "relaxed structure and ground state", "method": {"name": "optB86b-vdW", "program": "VASP 6.6.1", "in_general": "The crystal is relaxed with density functional theory in VASP, a plane-wave PAW code, using optB86b-vdW, a nonlocal van der Waals functional, with spin. DFT starts from a learned potential's guess (PET-MAD or PET-OMat) where that lies near the starting structure, and from the starting structure too where the guess goes far. A few collinear magnetic orders are tried wherever a moment survives, and the relaxation keeps the starting symmetry unless such an order lowers it. All this is at 0 K, for perfectly ordered crystals, without zero-point energy, spin–orbit coupling or a Hubbard U. VASP gives the energies, forces and stresses, and our own optimiser moves the atoms and the cell, with the stress corrected for the finite cutoff.", "caveats": ["The ground state's runs didn't search the filling of the open d or f shell, so a state of lower energy, perhaps with a gap, may have been missed."]}, "values": {"volume_Å3_per_atom": 11.31, "density_g_per_cm3": 8.23, "formation_energy_eV_per_atom": -1.889, "band_gap_eV": 0.0, "magnetic_order": "antiferromagnetic", "net_spin_moment_μB_per_formula_unit": 0.0, "largest_atomic_spin_moment_μB": 0.28}, "structure": {"cell": {"a": 3.185, "b": 9.737, "c": 7.294}, "sites": [["Ca", "4c", 0, 0.2482, 0.25], ["Ir", "4a", 0, 0, 0], ["O", "4c", 0, 0.9221, 0.25], ["O", "8f", 0, 0.3731, 0.5502]], "relaxed_in": "optB86b-vdW", "starting_structure": "a measured one from the Crystallography Open Database", "before_relaxation": {"space_group": "Cmcm", "cell": {"a": 3.136, "b": 9.884, "c": 7.299}, "sites": [["Ca", "4c", 0, 0.2504, 0.25], ["Ir", "4a", 0, 0, 0], ["O", "4c", 0, 0.925, 0.25], ["O", "8f", 0, 0.3728, 0.5504]]}}, "measured": ["Measured at 293 K: a = 3.136 Å, b = 9.884 Å and c = 7.299 Å (Martin et al., American Mineralogist, 2007; COD 9010357). The relaxed volume is the same. In the measured cell, the relaxed fractional coordinates put every atom within 0.03 Å of its measured place."], "notes_on_the_results": {"notes": ["Relaxed CaIrO₃: space group Cmcm, 10 atoms in the primitive cell, 11.31 Å³ per atom, 8.23 g/cm³", "Neighbours: Ca has 8 O (2 at 2.32, 4 at 2.46 and 2 at 2.50 Å) [1 more O at 3.18 Å]. Ir has 6 O (2 at 1.98 and 4 at 2.05 Å) [IrO₆ octahedron, angles 78 to 102°]. O1 has 2 Ir at 1.98 Å (135° apart) and 2 Ca at 2.32 Å. O2 has 2 Ir at 2.05 Å (102° apart) and 3 Ca (2 at 2.46 and 1 at 2.50 Å). The shortest Ca–Ir distance is 3.03 Å, Ca–Ca 3.18 Å and Ir–Ir 3.18 Å.", "Formation energy: −1.889 eV per atom, from fcc Ca (space group Fm-3m), fcc Ir (space group Fm-3m) and O₂ molecules.", "Magnetism: undecided, since the lowest states are too close to rank with confidence. One has a net moment of 0.4 μB per formula unit, and the results here are for another, which is antiferromagnetic, with no net moment. Spins are parallel out to 3.18 Å, and opposed in half of the Ir–Ir pairs at 3.65 Å and in half at 4.84 Å. The spins form (001) layers 3.6 Å apart, two up and two down. The moments within atomic spheres, whose radii are about 0.4 of each atom's shortest bond and so grow with it, are Ir ±0.28; O1 ±0.10 and 0.00; O2 ±0.06 μB.", "This is the lowest state found from ten collinear starts. On the structure relaxed from parallel spins, rougher runs with fewer k-points give the states these energies in meV per Ir, by the share of Ir–Ir pairs that are opposed: this order (half at 3.65 Å and none at 5.12 Å), −2.7; half at 3.65 Å and all at 5.12 Å, −2.6; all at 3.65 Å and none at 5.12 Å, −0.8; parallel, 0. With each relaxed and with the full k-points, this state lies 4.6 meV per Ir below parallel spins. The list leaves out further states, from +0.1 up.", "Band gap (optB86b-vdW): none, so it is a metal. The density of states at the Fermi level, averaged over about 0.1 eV, is 0.46 per eV per atom."]}, "run_times": {"this_calculation": ["VASP, optB86b-vdW single point, 9 runs (10 atoms): from 33 s (144 k-points, light settings) to 3.5 min (432 k-points, spin-polarised) on 16 vCPUs, summing to 15 min.", "VASP, optB86b-vdW single point, 8 runs (20 atoms, spin-polarised, light settings): from 96 s to 3.3 min (both of those: 72 k-points) on 32 vCPUs, summing to 20 min.", "The learned potential PET-OMat, finite-difference Hessian to precondition DFT's relaxation, 7 runs: from 9 s to 12 s (both of those: 10 atoms) on 4 vCPUs (Intel Xeon), summing to 74 s.", "VASP, optB86b-vdW relaxation, 4 runs (10 atoms, spin-polarised): from 5.2 min (160 k-points, 4 steps) to 7.1 min (432 k-points, 3 steps) on 16 vCPUs, summing to 25 min.", "VASP, optB86b-vdW relaxation, 3 runs (20 atoms, spin-polarised, 3 steps): from 7.9 min (80 k-points) to 17 min (216 k-points) on 32 vCPUs, summing to 34 min.", "VASP, optB86b-vdW single point with band energies (20 atoms, 216 k-points, bands at 130 k-points, spin-polarised): 11 min on 32 vCPUs (Intel Xeon).", "Together these used 45 vCPU-hours."]}}